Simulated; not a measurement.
{"formula": "BaCu2Al2", "space_group": "I4/mmm", "property": "plasma frequency and Fermi velocity", "method": {"name": "r²SCAN", "program": "The DFT code and BoltzTraP2 26.3.1", "known_error": "In our tests on 28 metals, its plasma frequencies missed the measured ones by 13% in the median and were mostly too high, most of all in the magnets Fe and FeSn, at 1.7 and 2.6 times the measured."}, "notes": ["BoltzTraP2 interpolated the bands from 180 irreducible k-points. The sums over the Fermi surface are at 300 K, without spin–orbit coupling. The plasma frequency is Drude's, unscreened. All electrons are taken to have one mean free path λ, which isn't calculated. Correlations that make electrons heavier are left out."], "structure": {"cell": {"a": 4.244, "c": 11.997}, "sites": [["Ba", "2a", 0, 0, 0], ["Cu", "4e", 0, 0, 0.3564], ["Al", "4d", 0, 0.5, 0.25]], "relaxed_in": "r²SCAN", "starting_structure": "a calculated one from the Alexandria database"}, "values": {"plasma_frequency_eV": 5.06, "rms_fermi_velocity_1e5_m_per_s": 6.52, "resistivity_times_mean_free_path_1e-16_ohm_m2": 13.7, "lowest_plasma_frequency_eV": 3.66, "highest_plasma_frequency_eV": 5.63, "resistivity_times_mean_free_path_along_best_axis_1e-16_ohm_m2": 11.4, "resistivity_times_mean_free_path_along_worst_axis_1e-16_ohm_m2": 22.6}, "ground_state": {"method": "r²SCAN", "program": "dft", "energy_above_hull_meV_per_atom": 111, "magnetic_order": "none"}, "notes_on_the_results": {"notes": ["The plasma frequency is 5.63 eV in the ab plane and 3.66 along c, with a root mean square of 5.06. On their own k-mesh, these sums have 0.50 states per eV and atom at the Fermi level.", "The resistivity times λ is 11.4 × 10⁻¹⁶ Ω m² in the ab plane and 22.6 along c, with a harmonic mean of 13.7."]}, "run_times": {"this_property": ["r²SCAN single point with band energies, 3 runs (5 atoms, 400 k-points): from 9 s (bands at 87 k-points) to 21 s (bands at 320 k-points) on 4 vCPUs (AMD EPYC), summing to 42 s.", "BoltzTraP2, band interpolation and Boltzmann transport, 2 runs (5 atoms, 5 bands): 10 s (87 irreducible k-points) and 10 s (180 irreducible k-points) on 4 vCPUs (AMD EPYC).", "Together these used 4.1 vCPU-minutes."]}}